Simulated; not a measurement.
{"formula": "PbMgF4", "space_group": "Cmc2_1", "property": "relaxed structure and formation energy", "method": {"name": "r²SCAN", "program": "dft", "known_error": "On oxides and halides in our tests, it missed measured formation enthalpies by 0.07 eV per atom and volumes by 1% on average. Its competing phases and elements may have used any of our builds. Put on one zero, their energies agreed within 0.13 meV per atom in nine of ten, but about one magnetic run in fifty ended in another state."}, "notes": ["A learned potential took the relaxation's first steps, and DFT finished it. No distortion of lower symmetry was looked for, except any that an order of spins or orbitals brings, so the crystal may be unstable against one.", "The values with spin–orbit coupling rest on a further run, with no atom moved. All the others leave it out. In our tests on four compounds of Pb, formation energies lay 0.12 eV per atom below measured enthalpies on average without the coupling, and 0.03 below with it.", "The hull is built from a list of measured and predicted phases of these elements, in the same method. Most of those were relaxed by a learned potential and then loosely by DFT, which in a few left the potential's cell as it was.", "Without spin–orbit coupling, which lowers free atoms of Tl, Pb, Bi and Po, the cohesive energy is too high.", "A label such as F1 counts that element's sites, in the structure's order.", "The formation energy is relative to fcc Pb, hcp Mg and F₂ molecules.", "Our list of phases has no other structure of this formula, so none was compared.", "Without spin–orbit coupling, the gap in r²SCAN of a halide of Tl or Pb is typically about 10% too narrow.", "With spin–orbit coupling a gap in r²SCAN is usually too narrow, so it needn't be nearer the real one than the gap without."], "values": {"formation_energy_eV_per_atom": -3.189, "energy_above_hull_meV_per_atom": 11, "cohesive_energy_eV_per_atom": 4.53, "band_gap_eV": 5.45, "gap_is_direct": false, "least_direct_gap_eV": 5.52, "density_g_per_cm3": 6.29, "volume_Å3_per_atom": 13.53, "magnetic_order": "none", "formation_energy_with_spin_orbit_eV_per_atom": -3.124, "band_gap_with_spin_orbit_eV": 4.99, "least_direct_gap_with_spin_orbit_eV": 5.06, "dimensions_of_bonding": 3, "is_polar": true, "nearest_neighbours_Å": {"Mg–F": 1.93, "Pb–F": 2.42}, "neighbours": {"Pb": "9 F at 2.42 to 2.85 Å [1 more F at 3.19 Å]", "Mg": "6 F at 1.93 to 2.02 Å [MgF₆ octahedron, angles 81 to 97°]", "F1": "2 Mg at 2.01 Å (175° apart) and 1 Pb at 2.74 Å", "F2": "1 Mg at 2.02 Å and 3 Pb (1 at 2.42 and 2 at 2.56 Å)", "F3": "1 Mg at 1.97 Å and 3 Pb (2 at 2.49 and 1 at 2.81 Å)", "F4": "2 Mg at 1.93 and 1.97 Å (146° apart) and 2 Pb at 2.85 Å"}, "shortest_distances_of_other_pairs_Å": {"Pb–Mg": 3.44, "Mg–Mg": 3.73}, "lowest_mixture_of_other_formulas": [{"formula": "Pb2MgF6", "space_group": "P4_2/ncm", "share_of_atoms": 0.75, "formation_energy_eV_per_atom": -2.988, "structure_is_by_analogy": true}, {"formula": "MgF2", "space_group": "P4_2/mnm", "share_of_atoms": 0.25, "formation_energy_eV_per_atom": -3.835, "structure_is_from": "the Materials Project"}], "energy_above_that_mixture_meV_per_atom": 11}, "structure": {"cell": {"a": 4.011, "b": 14.451, "c": 5.6}, "sites": [["Pb", "4a", 0, 0.1583, 0], ["Mg", "4a", 0, 0.4146, 0.0378], ["F", "4a", 0, 0.0907, 0.5432], ["F", "4a", 0, 0.2981, 0.2381], ["F", "4a", 0, 0.3296, 0.7625], ["F", "4a", 0, 0.4711, 0.3589]], "relaxed_in": "r²SCAN", "before_relaxation": {"source": "a calculated one, made by putting other elements into a structure from the Materials Project or the Crystallography Open Database and relaxing it with the learned potential PET-OMat", "space_group": "Cmc2_1", "cell": {"a": 4.029, "b": 14.845, "c": 5.734}, "sites": [["Pb", "4a", 0, 0.1585, 0], ["Mg", "4a", 0, 0.4169, 0.0443], ["F", "4a", 0, 0.0872, 0.5572], ["F", "4a", 0, 0.2982, 0.2348], ["F", "4a", 0, 0.337, 0.7629], ["F", "4a", 0, 0.4686, 0.3701]]}}, "notes_on_the_results": {"notes": ["Through its 9 F, Pb shares faces with 2 Pb and 2 Mg, edges with 4 Pb and 1 Mg, and corners with 4 Mg. Through its 6 F, Mg shares faces with 2 Pb, an edge with 1 Pb, and corners with 4 Pb and 4 Mg (Mg–F–Mg 146 to 175°).", "The relaxed crystal is itself among the listed phases, one from Alexandria.", "No moments survive from a start with parallel spins.", "The band gap is indirect, from a point near k = (0.5, 0.5, 0.44) to a point near k = (0, 0.99, 0.38). The least direct gap lies at a point near k = (0, 0.99, 0.38). Here k is in the reciprocal axes of the conventional cell."]}, "run_times": {"relaxation_and_ground_state": ["The learned potential PET-MAD, first guess at the structure, which DFT may not use (12 atoms): 10 s on 4 vCPUs (Intel Xeon).", "r²SCAN single point, 2 runs (12 atoms): 6 s (48 k-points) and 20 s (60 k-points, spin-polarised) on 4 vCPUs.", "r²SCAN relaxation (12 atoms, 60 k-points, 8 steps): 15 s on 4 vCPUs (AMD EPYC).", "r²SCAN relaxation (12 atoms, 216 k-points, 2 steps): 11 s on 16 vCPUs (Intel Xeon).", "r²SCAN single point with band energies, 3 runs (12 atoms, 60 k-points): from 11 s (bands at 45 k-points) to 29 s (bands at 84 k-points) on 4 vCPUs, summing to 63 s.", "r²SCAN+SOC single point with band energies, 2 runs (12 atoms, 48 k-points): 6 s (bands at 14 k-points) and 14 s (with a search for the band edges over many further k-points) on 16 vCPUs.", "Together these used 16 vCPU-minutes."]}}